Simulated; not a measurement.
{"formula": "PtTi2Se6", "space_group": "C2/m", "property": "band gap", "method": {"name": "HSE06, without phonons or spin–orbit coupling, but for the values that name the coupling", "program": "dft", "known_error": "In our tests on nine compounds of Pd, Pt or Ir without moments, none an oxide, fluoride or chloride, HSE06 missed the measured gap by 0.3 eV on average, either way."}, "notes": ["HSE06's band edges were sought on its k-mesh, at points where the ground state's bands lie at or near their edges, and where its own levels pointed to a narrower gap. So a place that symmetry doesn't fix is usually taken from those bands, and is only rough.", "The change that spin–orbit coupling makes to the gap is from HSE06 made self-consistent with it.", "Coordinates of k are in the reciprocal axes of the conventional cell."], "caution": "Some of these results are doubtful; see the notes after them.", "values": {"band_gap_eV": 0.24, "gap_type": "indirect, but nearly direct", "valence_top_at": "Γ", "conduction_bottom_at": "near k = (0.4, 0, 0)", "least_direct_gap_eV": 0.26, "least_direct_gap_at": "Γ", "band_gap_with_spin_orbit_eV": 0.14, "least_direct_gap_with_spin_orbit_eV": 0.17}, "structure": {"cell": {"a": 15.911, "b": 3.608, "c": 7.442, "beta": 107.48}, "sites": [["Pt", "2a", 0, 0, 0], ["Ti", "4i", 0.3313, 0, 0.6705], ["Se", "4i", 0.1663, 0, 0.0839], ["Se", "4i", 0.1642, 0, 0.5714], ["Se", "4i", 0.4995, 0, 0.7646]], "relaxed_in": "r²SCAN+rVV10", "starting_structure": "a calculated one from the Alexandria database"}, "ground_state": {"method": "r²SCAN+rVV10", "program": "dft", "energy_above_hull_meV_per_atom": 48, "band_gap_eV": 0.0, "band_gap_with_spin_orbit_eV": 0.0, "magnetic_order": "none"}, "notes_on_the_results": {"notes": ["At their nearest, the two edges' k-points lie 0.17 Å⁻¹ apart.", "In so narrow a gap the coupling may have inverted the bands, which this calculation doesn't check.", "The remaining notes are on the crystal's structure and ground state.", "The ground state's bands, in r²SCAN+rVV10, touch or overlap only slightly, and that functional can close a real gap."]}, "run_times": {"this_property": ["HSE06 single point with band energies, 9 runs (9 atoms): from 18 s (36 k-points, bands at 5 k-points) to 40 s (80 k-points, bands at 5 k-points) on 16 vCPUs (AMD EPYC), summing to 4.3 min.", "HSE06 single point, 3 runs (9 atoms): from 14 s (36 k-points) to 28 s (80 k-points) on 16 vCPUs (AMD EPYC), summing to 63 s.", "HSE06+SOC single point with band energies, 3 runs (9 atoms, 60 k-points): from 2.2 min (bands at 2 k-points) to 2.3 min (bands at 5 k-points) on 32 vCPUs (AMD EPYC), summing to 6.8 min.", "Together these used 5.1 vCPU-hours."]}}